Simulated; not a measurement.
{"formula": "BaAu12Ga6", "space_group": "R-3m", "property": "plasma frequency and Fermi velocity", "method": {"name": "r²SCAN", "program": "The DFT code and BoltzTraP2 26.3.1", "known_error": "In our tests on 28 metals, its plasma frequencies missed the measured ones by 13% in the median and were mostly too high, most of all in the magnets Fe and FeSn, at 1.7 and 2.6 times the measured."}, "notes": ["BoltzTraP2 interpolated the bands from 3744 irreducible k-points. The sums over the Fermi surface are at 300 K, without spin–orbit coupling. The plasma frequency is Drude's, unscreened. All electrons are taken to have one mean free path λ, which isn't calculated. Correlations that make electrons heavier are left out."], "values": {"plasma_frequency_eV": 4.7, "rms_fermi_velocity_1e5_m_per_s": 7.32, "resistivity_times_mean_free_path_1e-16_ohm_m2": 17.2, "lowest_plasma_frequency_eV": 4.56, "highest_plasma_frequency_eV": 4.98, "resistivity_times_mean_free_path_along_best_axis_1e-16_ohm_m2": 15.7, "resistivity_times_mean_free_path_along_worst_axis_1e-16_ohm_m2": 18.0}, "structure": {"cell": {"a": 11.678, "c": 9.371}, "sites": [["Ba", "3a", 0, 0, 0], ["Au", "18g", 0.3802, 0, 0.5], ["Au", "18h", 0.0843, 0.9157, 0.3112], ["Ga", "18h", 0.1408, 0.8592, 0.5935]], "relaxed_in": "r²SCAN", "starting_structure": "a calculated one from the Alexandria database"}, "ground_state": {"method": "r²SCAN", "program": "dft", "energy_above_hull_meV_per_atom": 79, "magnetic_order": "none"}, "notes_on_the_results": {"notes": ["The plasma frequency is 4.56 eV in the ab plane and 4.98 along c, with a root mean square of 4.70. On their own k-mesh, these sums have 0.31 states per eV and atom at the Fermi level.", "The resistivity times λ is 18.0 × 10⁻¹⁶ Ω m² in the ab plane and 15.7 along c, with a harmonic mean of 17.2."]}, "run_times": {"this_property": ["r²SCAN single point with band energies, 17 runs (19 atoms, 175 k-points): from 22 s (bands at 34 k-points) to 3.6 min (bands at 624 k-points) on 16 vCPUs (Intel Xeon), summing to 40 min.", "BoltzTraP2, band interpolation and Boltzmann transport, 5 runs (19 atoms, 8 bands): from 6 s (34 irreducible k-points) to 16 s (1,335 irreducible k-points) on 4 vCPUs (AMD EPYC), summing to 43 s.", "BoltzTraP2, band interpolation and Boltzmann transport (19 atoms, 8 bands, 3,744 irreducible k-points): 57 s on 32 vCPUs (AMD EPYC).", "Together these used 11 vCPU-hours."]}}